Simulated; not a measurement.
{"formula": "Bi2P4O13", "space_group": "C2/c", "property": "point defect", "of": {"defect": "F on O's site", "site": ["O", "8f", 0.112, 0.4926, 0.3935]}, "method": {"name": "r²SCAN supercell at one k-point, searched from several starting structures in PBEsol, corrected for its size, and set against HSE06's band edges", "program": "VASP 6.6.1, with our DFT code for the band edges and the permittivity, and pydefect 0.10.1 for the correction"}, "notes": ["Only the nearest neighbours are listed, so longer bonds may be left out. In such a compound of Bi, HSE06's gap may be too wide as well as too narrow, and the levels' depths err with it. The edges' error also passes into the formation energies of charged states, and of those with a shallow or localised carrier.", "The remaining notes are on the crystal's structure and ground state.", "With spin–orbit coupling a gap in r²SCAN is usually too narrow, so it needn't be nearer the real one than the gap without."], "caution": "Some of these results are doubtful; see the notes after them.", "structure": {"cell": {"a": 12.035, "b": 6.906, "c": 13.291, "beta": 106.4}, "sites": [["Bi", "8f", 0.1963, -0.0003, 0.0597], ["P", "8f", 0.0105, 0.3569, 0.3632], ["P", "8f", 0.2303, 0.4942, 0.1592], ["O", "4e", 0, 0.267, 0.25], ["O", "8f", 0.0018, 0.1941, 0.4343], ["O", "8f", 0.0966, 0.4994, 0.1569], ["O", "8f", 0.112, 0.4926, 0.3935], ["O", "8f", 0.1999, 0.0061, 0.7272], ["O", "8f", 0.2476, 0.1802, 0.9025], ["O", "8f", 0.249, 0.3276, 0.5988]], "relaxed_in": "r²SCAN", "starting_structure": "a measured one from the Crystallography Open Database"}, "values": {"host_band_gap_eV": 6.33, "stable_charges": [1, -1], "further_charges_may_be_stable": true, "transition_levels": [{"charges": "+1/-1", "above_valence_band_eV": 4.12, "below_conduction_band_eV": 2.21}], "formation_energy_with_fermi_level_at_valence_band_top_eV": {"+1": -2.8, "0": 1.78, "-1": 5.45}, "formation_energy_with_fermi_level_in_mid_gap_eV": 0.36, "growth_for_these_energies": {"favours_the_defect": "most", "chemical_potentials_from_elements_at_0_K_eV": {"F": -3.38, "O": -3.1}, "in_equilibrium_with": ["elemental P", "solid BiF₃ from the Materials Project", "solid POF₃ from Alexandria"]}, "capture_of_a_carrier": {"charge_before": -1, "captures": "hole", "zero_phonon_line_eV": 3.66, "relaxation_energy_eV": 2.86, "mean_phonon_energy_meV": null, "huang_rhys_factor": null, "classical_barrier_to_nonradiative_capture_eV": null, "emission_peak_if_radiative_eV": null, "emission_width_at_300_K_eV": null}}, "ground_state": {"method": "r²SCAN", "program": "our DFT code", "energy_above_hull_meV_per_atom": 0, "magnetic_order": "none"}, "notes_on_the_results": {"notes": ["Charges from +1 to −3 were calculated, in a supercell of 114 atoms whose images lie 12.0 Å apart. There, at one mean-value k-point, away from Γ, VASP relaxed 20 defect structures with PBEsol, and then, with r²SCAN, the best at each charge that the defect held. A relaxation stops, often at its first step in the second functional, once it is predicted to gain under 4 meV more in the first or 8 meV in the second, and that gain is counted. One that runs out of steps may have up to 50 meV left. The size correction (after Kumagai and Oba) uses a static permittivity of 10.0 to 17.5 by axis. Of three sites it is on the one that is lowest at a charge of +1, by 0.06 and 1.31 eV in PBEsol. Its other charges were started only there, and on another site its levels may differ. Of the seven sites that O has, only three were calculated.", "Aligned by the mean electrostatic potential, HSE06's valence-band top lies 0.78 eV below r²SCAN's, and its conduction-band bottom 0.23 eV above r²SCAN's, whose gap is 5.32 eV with the supercell's settings. These values leave out spin–orbit coupling, which narrows the ground state's gap by 1.00 eV. Unless it is said below, a deep level stays put while those edges move, so its depth changes by that edge's shift.", "The level (+1/−1) takes more than one electron at once (negative U), and there the charge 0 lies 0.46 eV higher.", "At a charge of +1, it has 1 P at 1.56 Å, where O had 1 P at 1.50 Å and 1 Bi at 2.21 Å (of which 1 Bi is now 2.68 Å away). At a charge of −1, it has 2 Bi at 2.24 to 2.45 Å and 3 O at 2.46 to 2.63 Å, where O had 1 P at 1.50 Å and 1 Bi at 2.21 Å (of which 1 P is now 2.86 Å away), and lies 1.7 Å off the site, and one Bi atom has moved 0.7 Å towards the defect's site. At a charge of −3, it has 2 Bi at 2.27 to 2.37 Å and 3 O at 2.55 to 2.64 Å, where O had 1 P at 1.50 Å and 1 Bi at 2.21 Å (of which 1 P is now 3.06 Å away), and lies 1.8 Å off the site, and one Bi atom has moved 1.1 Å towards the defect's site.", "At a charge of −1 the defect can capture a hole from the valence-band top, which frees 3.66 eV. The atoms then rearrange, by 24.6 amu^½ Å in mass-weighted distance, and give 2.86 eV to phonons, so the emission peaks at 0.80 eV. Of that relaxation, 0.37 eV is the correction for the cell's size, mostly for the ions' polarisation beyond it. The motion and its forces are only those within the cell. An atom moves by 1.5 Å or more, so that distance is too long if a like site lies nearer. By the forces that set off that motion, the phonons' mean energy is 31 meV, and so the Huang–Rhys factor is 91. That makes the band 0.71 eV wide at half its height in the cold, and 0.96 eV at 300 K. The two states' parabolas cross 0.06 eV up, which is the classical barrier to capture without light. Any error in HSE06's gap passes into these energies. This capture is at the level (0/−1), 3.66 eV above the valence-band top and 2.67 eV below the conduction-band bottom. That isn't among the levels above, since the state at a charge of 0 misses being stable by 0.46 eV where it comes nearest. In that state, with one unpaired electron and 86% of the atoms' spin on one Bi, it has 1 P at 1.54 Å, where O had 1 P at 1.50 Å and 1 Bi at 2.21 Å (of which 1 Bi is now 3.12 Å away), and one Bi atom has moved 0.9 Å away from the defect's site. One pair of parabolas doesn't describe so long a move, so the phonons' energy, the Huang–Rhys factor and the barrier can't be trusted. By these energies so much of what the capture frees goes to phonons that it would hardly give light, so its peak and width are only for information. The hole is taken from its band's edge, though by this method it first traps itself in this crystal, by 0.93 eV, which would lower the zero-phonon line by as much. In our tests in GaN, this method's emission peaks were 0.15 to 0.9 eV too low.", "At a charge of −3, but for the move of the conduction-band bottom to HSE06's, electrons are bound hardly more deeply than in the perfect crystal, if at all, and may lie on the host. So that charge isn't counted. Whether a charge more negative than −1 is stable isn't known, since that turns on an energy that this method can't give.", "These numbers aren't settled, and are only for information. With the Fermi level at the valence-band top, the formation energy came out at 10.88 eV at a charge of −2 and 16.16 eV at −3. Counted from the valence-band top, the runs put the level (−1/−3) at 5.36 eV.", "F₂ and O₂ are taken as no richer than at 1000 K and 1 bar, and all else is at 0 K. With the Fermi level less than 2.80 eV above the valence-band top, or less than 0.88 eV below the conduction-band bottom, its energy is below zero, so it would form until it had pushed the Fermi level back.", "The remaining notes are on the crystal's structure and ground state.", "Without spin–orbit coupling, a wide gap in r²SCAN of an oxide of Bi is typically within about 10% of the measured edge of absorption."], "on_the_method": {"known_error": "Twenty donors' levels were 0.15 eV from measured ones on average, but the seven deeper than 0.1 eV were 0.4 off and the worst 1.4; formation energies were 0.5 eV off for Schottky and Frenkel pairs, nearly all in halides, and a like calculation of neutral oxygen vacancies was 0.8 eV off."}}, "run_times": {"this_property": ["Our DFT code, r²SCAN single point (38 atoms, 24 k-points): 23 s on 4 vCPUs (AMD EPYC).", "Our DFT code, r²SCAN single point (38 atoms, 72 k-points): 15 s on 16 vCPUs (AMD EPYC).", "Our DFT code, HSE06 single point with band energies (38 atoms, 15 k-points, bands at 5 k-points): 4.8 min on 16 vCPUs (AMD EPYC).", "Our DFT code, r²SCAN single point with band energies (38 atoms, 50 k-points, bands at 4 k-points): 34 s on 4 vCPUs (Intel Xeon 6975P-C).", "Our DFT code, r²SCAN DFPT Γ-point phonons, permittivity and Born charges with their ground state (38 atoms, 24 k-points, further k-points of its own for the field's response): 2.4 min on 16 vCPUs (AMD EPYC).", "pydefect, finite-size charge corrections, 22 runs: 2 to 3 s each on 4 vCPUs, summing to 55 s.", "Its runs, timed or not, include those on the perfect crystal, and any on an element, but not those behind its hull of competing phases."]}}